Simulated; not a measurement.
{"material": "amorphous Si₄₆Ag₁₃Ge₁₀Te₃₁", "family": "selector and phase-change alloys", "design": {"base": "Si", "second": "Ag", "second_percent": 13, "third": "Ge", "third_percent": 10, "fourth": "Te", "fourth_percent": 31}, "nominal_atomic_percent": {"Ag": 13.0, "Ge": 10.0, "Si": 46.0, "Te": 31.0}, "method": "The learned potential PET-MAD-S 1.6 cooled 6 melts of about 100 atoms (starting temperature 1300 to 1500 K) at 14 to 17 K/ps, under 1 GPa and with its pressure corrected to DFT's, to 45% of their starting temperature, and then to 300 K in a few ps. r²SCAN+rVV10 then relaxed each glass's atoms and volume at 0 K. The melts were cooled under a load, which was chosen to bring six trial glasses near their measured densities. So fast a quench leaves more disorder than a real glass has, and the composition may really crystallise or unmix. VASP then calculated the cells in r²SCAN+rVV10 at one k-point, without spin. A cell counts as relaxed if no force is over 0.15 eV/Å. A learned potential proposes how the ions follow a strain or a field, and directions in which it slides are pinned. That can leave one cell's modulus a fifth too high. The moduli are Voigt's averages, an upper bound. Neighbours are counted within 0.4 Å of the sum of their covalent radii but not across four-membered rings, and their means are over the atoms. The mean bond length averages each kind of bond's median. The formation energy is from the elements' crystals and molecules, whose runs had their own cutoff and k-meshes, with no correction. The electrons' responses are plain r²SCAN's. The spectrum is of independent electrons on a finer mesh, with the empty bands raised by HSE06's shift. Tauc's line is fitted where α is 100,000 to 400,000 per cm. The index is at 1550 nm, from that spectrum alone. The index leaves out the defects' absorption, below the Tauc gap or under 0.25 eV in r²SCAN. A nearly gapless cell's index can be a fifth from the others'.", "check_against_measurements": {"summary": "Against measurements on chalcogenide films and glasses, this method's mean error, and its root-mean-square error in a change, were: density 3% low and 4% (32 cases, and 1 with no value); Young's modulus 14% low and 20% (32 cases); index 7% high and 11% (18 cases); dielectric constant κ 4% high and 24% (8 cases, and 2 with no value); Tauc gap 22% low and 29% (27 cases). Over amorphous materials of all sorts, they were 1% high and 2% for 50 bond lengths, and 1% high and 13% for 53 coordination numbers. Between like materials the Tauc gap did no better than predicting no change. There were too few cases to judge dielectric constant κ. No formation energy or thermal conductivity was compared.", "properties": {"density": {"bar": "met", "least_change_taken_as_resolved": "10%"}, "Young's modulus": {"bar": "missed, with an error in a change of 20%, against a bar of 13% and 44% for predicting no change", "least_change_taken_as_resolved": "22%"}, "refractive index": {"bar": "missed, with an error in a change of 11%, against a bar of 3.5% and 22% for predicting no change", "least_change_taken_as_resolved": "13%"}, "mean bond length": {"bar": "missed, with an error in a change of 2.7% among films, against a bar of 2% and 22% for predicting no change", "least_change_taken_as_resolved": "4%"}, "mean coordination number": {"bar": "missed, with an error in a change of 13% (15% among films), against a bar of 10% and 69% for predicting no change", "least_change_taken_as_resolved": "17%"}}, "failed": {"Tauc gap, between like materials": "an error in a change of 29%, against a bar of 9% and 24% for predicting no change"}}, "remarks": ["Tauc's line is fitted to the cells' mean r²SCAN spectrum of independent electrons, raised by that much, where α is 100,000 to 400,000 cm⁻¹."], "density_g_per_cm3": {"mean": 4.87, "standard_error": 0.019, "cells": 6}, "youngs_modulus_gpa": {"mean": 52.701, "standard_error": 1.373, "cells": 6}, "refractive_index": {"mean": 4.435, "standard_error": 0.091, "cells": 4}, "tauc_gap_ev": {"mean": 0.385, "standard_error": 0.065, "cells": 4}, "mean_coordination": {"mean": 3.93, "standard_error": 0.019, "cells": 6}, "mean_bond_length_angstrom": {"mean": 2.578, "standard_error": 0.001, "cells": 6}, "formation_energy_ev_per_atom": {"mean": 0.148, "standard_error": 0.005, "cells": 6}, "reuss_lower_bound_on_youngs_modulus_gpa": 50.079, "neighbours": {"Ag": {"Ag": {"number": 1.154, "median_distance_angstrom": 2.889}, "Ge": {"number": 0.423, "median_distance_angstrom": 2.733}, "Si": {"number": 1.154, "median_distance_angstrom": 2.553}, "Te": {"number": 2.603, "median_distance_angstrom": 2.866}}, "Ge": {"Ag": {"number": 0.55, "median_distance_angstrom": 2.733}, "Ge": {"number": 0.333, "median_distance_angstrom": 2.521}, "Si": {"number": 1.833, "median_distance_angstrom": 2.444}, "Te": {"number": 1.333, "median_distance_angstrom": 2.709}}, "Si": {"Ag": {"number": 0.326, "median_distance_angstrom": 2.553}, "Ge": {"number": 0.399, "median_distance_angstrom": 2.444}, "Si": {"number": 2.435, "median_distance_angstrom": 2.368}, "Te": {"number": 0.967, "median_distance_angstrom": 2.571}}, "Te": {"Ag": {"number": 1.091, "median_distance_angstrom": 2.866}, "Ge": {"number": 0.43, "median_distance_angstrom": 2.709}, "Si": {"number": 1.435, "median_distance_angstrom": 2.571}, "Te": {"number": 0.054, "median_distance_angstrom": 2.975}}}, "spectrum": {"note": "Near and below the gap it includes the defect states that so fast a quench leaves.", "photon_energy_ev": [0.4, 0.9, 1.4, 1.9, 2.4, 2.9, 3.4], "epsilon_2": [18.319, 8.912, 9.526, 11.941, 13.507, 15.128, 16.228]}, "notes_on_the_results": {"remarks": ["Cell 1 gave no response to a field. Its gap in r²SCAN is under 0.25 eV, which is too narrow for a finite field.", "Cell 2 gave no response to a field. Its gap in r²SCAN is under 0.25 eV, which is too narrow for a finite field.", "Cell 3 gave no response to a field. Its gap in r²SCAN is under 0.25 eV, which is too narrow for a finite field.", "Cell 4 gave no response to a field. Its gap in r²SCAN is under 0.25 eV, which is too narrow for a finite field.", "HSE06's highest filled and lowest empty levels at Γ, which may be a defect's, lie 0.40, 0.47, 0.31, 0.41 eV apart in the cells. It puts the six levels on each side of the gap 0.28 eV further apart, on average, than r²SCAN does.", "The cells' own indices are 4.179, 4.511, 4.611, 4.433, and those cells' mean density is 4.851 g/cm³.", "These cells' mean spectrum absorbs at the index's wavelength (α is about 90,000 cm⁻¹), so that figure is the real part."]}, "run_times": ["melt and quench on the learned potential PET-MAD-S 1.6 (with VASP's single points, to correct its pressure), 6 runs (97 to 103 atoms): 2,835 to 6,716 s each on 4 vCPUs (AMD EPYC, Intel Xeon).", "r²SCAN+rVV10 relaxation in VASP, 6 runs (97 to 103 atoms): 607 to 1,175 s each on 16 vCPUs (AMD EPYC).", "a step, with no result, 4 runs: 60 to 102 s each on 16 vCPUs (AMD EPYC, Intel Xeon).", "r²SCAN+rVV10 elastic constants in VASP, 6 runs (97 to 103 atoms): 573 to 1,263 s each on 16 vCPUs (AMD EPYC, Intel Xeon).", "HSE06 levels in VASP, 4 runs (97 to 103 atoms): 115 to 189 s each on 16 vCPUs (AMD EPYC, Intel Xeon).", "r²SCAN optical spectrum in VASP, 4 runs (97 to 103 atoms): 397 to 534 s each on 16 vCPUs (AMD EPYC, Intel Xeon)."]}